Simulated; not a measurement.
{"formula": "AgAlSeS", "space_group": "Cc", "property": "elastic stiffness", "method": {"name": "r²SCAN, from the stresses under strains of about 1% with the atoms relaxed, at 0 K", "program": "dft", "known_error": "In our tests of r²SCAN on semiconductors and insulators without moments, the bulk modulus was typically 6% from the measured one (167 crystals), and the shear modulus 4%, mostly too high (57)."}, "notes": ["The constants are the independent ones, in Voigt's notation, with x along a and y in the plane of a and b.", "The first three moduli are a polycrystal's, as Hill's means of Reuss's and Voigt's bounds, and they give the sound speeds and the Debye temperature. The hydrostatic bulk modulus is a single crystal's, in the limit of zero pressure. The minimum conductivity is Cahill's estimate of what vibrations alone would carry in the same solid fully disordered, at high temperature, and isn't the crystal's.", "An elastically stable crystal can still have unstable vibrations.", "The remaining notes are on the crystal's structure and ground state.", "r²SCAN puts Cu's and Ag's filled d levels too high, so such a compound's gap is typically 0.6 to 1.1 eV too narrow, and can close."], "structure": {"cell": {"a": 8.291, "b": 8.303, "c": 6.678, "beta": 127.37}, "sites": [["Ag", "4a", 0, 0.1411, 0], ["Al", "4a", 0.0155, 0.3801, 0.5005], ["Se", "4a", 0.1541, 0.1401, 0.7466], ["S", "4a", 0.1167, 0.4012, 0.2538]], "relaxed_in": "r²SCAN", "starting_structure": "a calculated one, made by putting other elements into a structure from the Materials Project or the Crystallography Open Database and relaxing it with the learned potential PET-OMat"}, "values": {"bulk_modulus_GPa": 63.1, "shear_modulus_GPa": 19.1, "young_modulus_GPa": 52.0, "poisson_ratio": 0.36, "elastically_stable": true, "elastic_constants_GPa": {"C11": 95.8, "C12": 40.9, "C13": 54.1, "C22": 98.2, "C23": 55.9, "C33": 74.2, "C44": 24.4, "C55": 23.8, "C66": 14.5, "C15": -4.8, "C25": 0.9, "C35": -2.9, "C46": -1.8}, "density_g_per_cm3": 4.47, "hydrostatic_bulk_modulus_GPa": 62.8, "bulk_modulus_bounds_GPa": [62.8, 63.3], "shear_modulus_bounds_GPa": [17.8, 20.4], "universal_anisotropy_index": 0.72, "bulk_over_shear_modulus": 3.3, "young_moduli_along_x_y_z_GPa": [56.0, 55.7, 30.2], "linear_compressibilities_along_x_y_z_per_TPa": [4.87, 4.29, 6.75], "longitudinal_sound_speed_km_per_s": 4.45, "transverse_sound_speed_km_per_s": 2.07, "mean_sound_speed_km_per_s": 2.33, "debye_temperature_K": 244, "minimum_lattice_thermal_conductivity_W_per_m_K": 0.59}, "ground_state": {"method": "r²SCAN", "program": "dft", "energy_above_hull_meV_per_atom": 4, "magnetic_order": "none"}, "run_times": {"this_property": ["r²SCAN relaxation in a fixed cell for the elastic constants, 9 runs (8 atoms, 5×5×5 k-mesh): from 13 s (4 steps) to 69 s (6 steps) on 16 vCPUs, summing to 5.0 min."]}}